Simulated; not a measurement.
{"formula": "Ca2Cu3", "space_group": "Cmce", "property": "relaxed structure and formation energy", "method": {"name": "r²SCAN", "program": "dft", "known_error": "On alloys and other crystals with few anions or none in our tests, it missed measured formation enthalpies by 0.05 eV per atom and volumes by 1.5% on average. Its competing phases and elements may have used any of our builds. Put on one zero, their energies agreed within 0.13 meV per atom in nine of ten, but about one magnetic run in fifty ended in another state."}, "notes": ["A learned potential took the relaxation's first steps, and DFT finished it. No distortion of lower symmetry was looked for, except any that an order of spins or orbitals brings, so the crystal may be unstable against one.", "The hull is built from a list of measured and predicted phases of these elements, in the same method. Most of those were relaxed by a learned potential and then loosely by DFT, which in a few left the potential's cell as it was.", "In our tests the cohesive energies of 22 transition metals missed by 0.4 eV per atom on average, and a compound carries its elements' errors in proportion.", "The states at the Fermi level are averaged over about 0.1 eV.", "A label such as Cu1 counts that element's sites, in the structure's order.", "The formation energy is relative to fcc Ca and fcc Cu.", "Our list of phases has no other structure of this formula, so none was compared."], "structure": {"cell": {"a": 5.091, "b": 9.877, "c": 7.874}, "sites": [["Ca", "8f", 0, 0.1602, 0.4031], ["Cu", "4a", 0, 0, 0], ["Cu", "8e", 0.25, 0.413, 0.25]], "relaxed_in": "r²SCAN", "before_relaxation": {"source": "a calculated one from the Alexandria database", "space_group": "Cmce", "cell": {"a": 5.1, "b": 9.969, "c": 8.002}, "sites": [["Ca", "8f", 0, 0.1594, 0.4033], ["Cu", "4a", 0, 0, 0], ["Cu", "8e", 0.25, 0.411, 0.25]]}}, "values": {"formation_energy_eV_per_atom": -0.1, "energy_above_hull_meV_per_atom": 10, "cohesive_energy_eV_per_atom": 3.27, "band_gap_eV": 0.0, "states_at_fermi_level_per_eV_per_atom": 0.48, "unenhanced_sommerfeld_coefficient_mJ_per_K2_per_mol_of_atoms": 1.13, "density_g_per_cm3": 4.54, "volume_Å3_per_atom": 19.79, "magnetic_order": "none", "dimensions_of_bonding": 3, "is_polar": false, "nearest_neighbours_Å": {"Cu–Cu": 2.5, "Ca–Cu": 3.01}, "neighbours": {"Ca": "10 Cu at 3.01 to 3.55 Å and 5 Ca (2 at 3.46 and 3 at 3.51 Å)", "Cu1": "4 Cu at 2.50 Å and 8 Ca (4 at 3.09, 2 at 3.44 and 2 at 3.55 Å) [distorted icosahedron]", "Cu2": "4 Cu (2 at 2.50 and 2 at 2.55 Å) and 6 Ca (2 at 3.01, 2 at 3.05 and 2 at 3.10 Å)"}, "lowest_mixture_of_other_formulas": [{"formula": "CaCu", "space_group": "P2_1/m", "share_of_atoms": 0.7, "formation_energy_eV_per_atom": -0.108, "structure_is_from": "the Materials Project"}, {"formula": "CaCu5", "space_group": "P6/mmm", "share_of_atoms": 0.3, "formation_energy_eV_per_atom": -0.115, "structure_is_from": "the Materials Project"}], "energy_above_that_mixture_meV_per_atom": 10}, "notes_on_the_results": {"notes": ["The relaxed crystal is itself among the listed phases, one from Alexandria.", "No lower state came from starting with parallel or opposed spins."]}, "run_times": {"relaxation_and_ground_state": ["The learned potential PET-MAD, first guess at the structure, which DFT may not use (10 atoms): 14 s on 4 vCPUs (AMD EPYC).", "r²SCAN single point, 8 runs (10 atoms): from 9 s (75 k-points, spin-polarised) to 37 s (180 k-points, spin-polarised, light settings) on 4 vCPUs, summing to 2.6 min.", "r²SCAN single point, 3 runs (spin-polarised, light settings): from 7 s (10 atoms, 180 k-points) to 37 s (20 atoms, 90 k-points) on 16 vCPUs, summing to 57 s.", "r²SCAN relaxation (10 atoms, 192 k-points, 4 steps): 3 s on one H100 GPU.", "r²SCAN single point with band energies (10 atoms, 240 k-points, bands at 208 k-points): 10 s on 16 vCPUs (AMD EPYC).", "Together these used 29 vCPU-minutes and 3 s of an H100."]}}